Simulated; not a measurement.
{"formula": "FeInAlF6", "space_group": "C2", "property": "orbital make-up of the electronic states", "method": {"name": "r²SCAN+U (U = 2.5 eV on Fe), with Löwdin's projections of the states", "program": "our DFT code", "known_error": "In our tests on eleven compounds of Cr to Ni, VASP's U, which acts on other orbitals than our DFT code's, gave the d states 1 to 9 points more of the valence edge, in one made the lowest empty state another band's, and moved the d states' centre up by up to 0.4 eV and the anion's p down by up to 0.6 in the five where those were compared, while another choice of orbitals often changes a share by 10 to 60% of itself."}, "notes": ["Our DFT code projects the states on free atoms' orbitals, made orthogonal by Löwdin's method, and our own script averages over energy, so counts and shares are approximate.", "A shell's centre is the mean energy of the middle 80% of its filled states, over all its element's atoms, and its marks are the means around their 10% and 90% points. Its count includes its share of the bonds, so a formally empty shell has one too.", "What a shell has below the lowest energy that is counted, as in the 2s bands of N, O and F, is left out, so its count can be short.", "Energies are from the valence-band top, and states are counted down to −12 eV, or −17 for In 5s. A shell may have gaps between its marks, so its centre is a mean and needn't be a level. Weight in a distant band can pull a mark far out, and the centre too.", "The U lowers the filled states of the shell that it acts on and raises the empty ones, so these figures depend on its size.", "The shares of the highest filled and the lowest empty state are means over any states that are degenerate with them. Those within 0.3 eV can differ, since a flatter band nearby can outweigh that state.", "The rest of the states lies in shells that aren't named, such as most elements' outer s, or in no orbital, as between the atoms. Most metals' empty p shells aren't projected on, so their neighbours' counts and shares take in part of that weight.", "These states are calculated without spin–orbit coupling, which would split In 5p.", "The remaining notes are on the crystal's structure and ground state.", "The crystal's structure is within 0.1 Å of space group P312.", "In our tests on five chlorides and bromides, the gap in r²SCAN with a U was up to 1.5 eV too narrow. We have tested no fluoride, whose gap may be several eV too narrow.", "r²SCAN+U can choose the wrong magnetic order, or give one to a crystal that really has none.", "With a U, an order of the d orbitals can distort a crystal far more than it really does."], "caution": "The crystal's structure or ground state is in some doubt; see the notes after the results.", "values": {"filled_shells": {"Fe 3d": {"electrons_per_atom": 6.1, "centre_eV": -3.28, "lower_mark_eV": -6.6, "upper_mark_eV": -0.3}, "In 5s": {"electrons_per_atom": 1.9, "centre_eV": -1.6, "lower_mark_eV": -5.6, "upper_mark_eV": -0.9}, "In 5p": {"electrons_per_atom": 0.3, "centre_eV": -5.37, "lower_mark_eV": -7.0, "upper_mark_eV": -3.5}, "Al 3p": {"electrons_per_atom": 0.5, "centre_eV": -6.3, "lower_mark_eV": -7.0, "upper_mark_eV": -3.2}, "F 2p": {"electrons_per_atom": 5.7, "centre_eV": -5.26, "lower_mark_eV": -7.0, "upper_mark_eV": -3.8}}, "shares_within_0.3_eV_of_the_valence_band_top_percent": {"Fe 3d": 94, "F 2p": 5, "the rest": 1}, "shares_within_0.3_eV_of_the_conduction_band_bottom_percent": {"Fe 3d": 83, "In 5p": 10, "F 2p": 4, "the rest": 3}, "shares_of_the_highest_filled_state_percent": {"Fe 3d": 93, "F 2p": 6, "the rest": 1}, "shares_of_the_lowest_empty_state_percent": {"In 5p": 46, "Fe 3d": 42, "F 2p": 4, "Al 3p": 1, "the rest": 7}, "other_spins_edge_below_the_valence_band_top_eV": 0.73, "other_spins_edge_above_the_conduction_band_bottom_eV": 0.16, "top_and_bottom_have_opposite_spins": false}, "structure": {"cell": {"a": 5.262, "b": 9.136, "c": 5.896, "beta": 90.12}, "sites": [["Fe", "2a", 0, 0, 0], ["In", "2b", 0, 0.6645, 0.5], ["Al", "2a", 0, 0.3332, 0], ["F", "4c", 0.1213, 0.1843, 0.8263], ["F", "4c", 0.1562, 0.4676, 0.8233], ["F", "4c", 0.212, 0.8442, 0.8296]], "relaxed_in": "r²SCAN+U (U = 2.5 eV on Fe)", "starting_structure": "a calculated one from the Alexandria database"}, "ground_state": {"method": "r²SCAN+U", "program": "our DFT code", "energy_above_hull_meV_per_atom": 55, "magnetic_order": "ferromagnetic", "kind_of_order_is_decided_in_this_method": false}, "notes_on_the_results": {"notes": ["The remaining notes are on the crystal's structure and ground state.", "The crystal's relaxation began in space group P312 with 9 atoms in the primitive cell, and didn't keep that symmetry.", "The magnetic order is undecided, since the lowest states are too close to rank with confidence.", "The gap depends on the order: in r²SCAN+U and on the same k-points, another state, with opposed spins and no net moment, has a gap that is 0.06 eV wider.", "The electrons with a U may settle in several states, and this is the lowest that a search found in this cell."]}, "run_times": {"this_property": ["Our DFT code, r²SCAN+U single point with density of states (9 atoms, 180 k-points, 1,440-point k-mesh for the density of states, spin-polarised): 65 s on 16 vCPUs (AMD EPYC)."]}}